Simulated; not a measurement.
{"formula": "Fe2SbAs3", "space_group": "Pm", "property": "electric field gradients and quadrupole couplings", "method": {"name": "r²SCAN", "program": "dft", "known_error": "In our tests on 74 crystals, none a known magnet or with a U, 83 quadrupole couplings lay typically 10% from the measured ones, but small ones can be far off, and in four salts with nearly degenerate d orbitals Fe's Mössbauer splittings were mostly 1.6 to 3 times too large."}, "notes": ["The gradients are for atoms at rest. Vzz is the tensor's principal value of largest size. A coupling is the size of eQVzz/h, for the isotope's tabulated quadrupole moment Q (Stone, IAEA, INDC(NDS)-0833, 2021). A site's number counts its element's sites in the structure's order.", "Spin–orbit coupling is left out, which can move the gradients at and beside Sb. In our tests it moved some heavy elements' by next to nothing, and Bi's in Bi₂Se₃ by over half.", "The gradients are those of the magnetic state, whose order, uneven filling of the orbitals or slight distortion can give a site a gradient or an asymmetry that the structure's symmetry forbids. Where it makes a site's atoms differ, the largest is given. An NQR line leaves out the hyperfine field of that order, which would split it.", "The remaining notes are on the crystal's structure and ground state.", "r²SCAN puts the magnetic metals Cr, Fe and Co too low in energy beside many of their compounds, so one that has been made can seem unstable, most of all where that element is among its competing phases.", "r²SCAN can give a metal moments that are too large, or that the real one lacks, and can choose the wrong order."], "caution": "Some of these results are doubtful; see the notes after them.", "structure": {"cell": {"a": 5.26, "b": 3.178, "c": 6.168, "beta": 90.99}, "sites": [["Fe", "1a", 0, 0, 0], ["Fe", "1b", 0.4694, 0.5, 0.5182], ["Sb", "1a", 0.8109, 0, 0.3695], ["As", "1a", 0.1839, 0, 0.6618], ["As", "1b", 0.3071, 0.5, 0.1337], ["As", "1b", 0.6845, 0.5, 0.8793]], "relaxed_in": "r²SCAN", "starting_structure": "a calculated one from the Open Quantum Materials Database"}, "values": {"sites": {"Fe1": {"Vzz_1e21_V_per_m2": -7.9, "asymmetry": 0.91}, "Fe2": {"Vzz_1e21_V_per_m2": -3.73, "asymmetry": 0.94}, "Sb": {"Vzz_1e21_V_per_m2": -27.9, "asymmetry": 0.25, "isotope": "121Sb", "quadrupole_coupling_size_MHz": 366, "highest_NQR_line_MHz": 109}, "As1": {"Vzz_1e21_V_per_m2": -16.5, "asymmetry": 0.07, "Vzz_axis": "towards a neighbouring Fe", "isotope": "75As", "quadrupole_coupling_size_MHz": 124, "highest_NQR_line_MHz": 62.1}, "As2": {"Vzz_1e21_V_per_m2": -13.8, "asymmetry": 0.3, "Vzz_axis": "at 46° to its shortest bond (to Fe)", "isotope": "75As", "quadrupole_coupling_size_MHz": 104, "highest_NQR_line_MHz": 52.8}, "As3": {"Vzz_1e21_V_per_m2": -13.6, "asymmetry": 0.31, "Vzz_axis": "at 44° to its shortest bond (to Fe)", "isotope": "75As", "quadrupole_coupling_size_MHz": 102, "highest_NQR_line_MHz": 52.0}}}, "ground_state": {"method": "r²SCAN", "program": "dft", "energy_above_hull_meV_per_atom": 61, "magnetic_order": "ferrimagnetic", "kind_of_order_is_decided_in_this_method": false}, "notes_on_the_results": {"notes": ["By Löwdin's projections, As1's p orbital along the axis of Vzz holds 1.33 electrons, and the two across it 1.12 each on average; As2's p orbital along the axis of Vzz holds 1.31 electrons, and the two across it 1.09 each on average; As3's p orbital along the axis of Vzz holds 1.29 electrons, and the two across it 1.09 each on average. These counts move charge from anions to cations, so they compare only between sites with like neighbours, and to about 0.03 electron. In our tests such counts followed large changes of a gradient, but not always those of about 10%.", "At Fe1, Fe2 and Sb, a coarser mesh of k-points may change the gradient by up to a quarter, or by 0.04 × 10²¹ V/m² where it is small.", "Where the asymmetry is near 1, Vzz's sign and axis say little.", "The remaining notes are on the crystal's structure and ground state.", "The magnetic order is undecided, since the lowest states are too close to rank with confidence."]}, "run_times": {"this_property": ["r²SCAN single point with electric field gradients, 2 runs (6 atoms, spin-polarised): 2.6 min (1,836 k-points) and 4.2 min (3,800 k-points) on 16 vCPUs (AMD EPYC).", "r²SCAN single point (6 atoms, 864 k-points, spin-polarised): 85 s on 16 vCPUs (AMD EPYC).", "Together these used 2.2 vCPU-hours."]}}